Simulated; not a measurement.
{"formula": "La2WO6", "space_group": "Pmn2_1", "property": "vacancy", "of": {"defect": "La vacancy", "site": ["La", "2a", 0, 0.0371, 0], "charge": 0}, "method": {"name": "r²SCAN supercell, relaxed in a fixed cell", "program": "dft", "known_error": "In 25 pure metals the vacancy's energy was 0.3 eV from the measured one on average and up to 1.1 eV off, and five vacancies other than O's in compounds with a gap were 0.2 to 1.1 eV too low; no alloy or metallic compound was checked, and of magnetic compounds only two oxides, whose O vacancies were 0.3 and 0.9 eV too high."}, "notes": ["It is in a supercell of 108 atoms that repeats every 10.5 Å.", "In the compound the chemical potential of La is at most its element's, and wherever it is lower, the vacancy costs less by as much.", "Only the neutral defect was calculated, though in a crystal with a gap a charged one may cost less.", "An element's sites are numbered in the order in which the structure lists them.", "The values leave out spin–orbit coupling.", "The remaining notes are on the crystal's structure and ground state.", "A real form can lie above another if it is made at high pressure or temperature. DFT can also misrank two forms, as r²SCAN puts rutile above anatase, and hcp Co above bcc.", "In a wide-gap oxide of Ti, V, Nb, Ta, Mo or W, the gap in r²SCAN is typically 0 to 15% below the measured edge of absorption, by our tests."], "caution": "Some of these results are doubtful; see the notes after them.", "values": {"formation_energy_with_its_atom_put_in_its_element_eV": 11.67, "the_same_with_no_atom_moved_eV": 14.43, "element_as": "double hcp La (space group P6_3/mmc)", "change_of_net_moment_muB": 1.0}, "structure": {"cell": {"a": 16.578, "b": 8.89, "c": 5.529}, "sites": [["La", "2a", 0, 0.0371, 0], ["La", "2a", 0, 0.7106, 0.4158], ["La", "4b", 0.1598, 0.0059, 0.5065], ["La", "4b", 0.1811, 0.3411, 0.0371], ["W", "2a", 0, 0.2492, 0.5205], ["W", "4b", 0.1682, 0.7299, 0.989], ["O", "2a", 0, 0.0077, 0.5414], ["O", "2a", 0, 0.4482, 0.5373], ["O", "4b", 0.0794, 0.2117, 0.2743], ["O", "4b", 0.0837, 0.2139, 0.7565], ["O", "4b", 0.0957, 0.874, 0.17], ["O", "4b", 0.0996, 0.7709, 0.7283], ["O", "4b", 0.1108, 0.5828, 0.1494], ["O", "4b", 0.2296, 0.572, 0.8593], ["O", "4b", 0.2416, 0.798, 0.231], ["O", "4b", 0.2449, 0.8608, 0.7701]], "relaxed_in": "r²SCAN", "starting_structure": "a measured one from the Crystallography Open Database"}, "ground_state": {"method": "r²SCAN", "program": "dft", "energy_above_hull_meV_per_atom": 7, "magnetic_order": "none"}, "notes_on_the_results": {"notes": ["Those differ slightly, which adds to the error of any difference between the runs, and can by itself fail a check.", "Of the sites that DFT relaxed, the cheapest is La1.", "Relaxing moves the nearest atoms: 7 O by between 0.42 Å inwards and 0.45 Å outwards. That counts only the distance from the site, and the whole move is up to 1.02 Å. The distances that shorten by 0.4 Å or more, to under 3.6 Å, are 1 La–O from 3.00 to 2.54 Å, 1 O–O from 2.85 to 1.33 Å, 1 O–W from 4.17 to 3.48 Å, 1 O–O from 3.17 to 2.67 Å and 1 O–O from 4.21 to 3.49 Å.", "The crystal's gap in r²SCAN is 3.31 eV, and the vacancy leaves 1.0 empty states in it, about 1.1 eV above the valence band. Its filled levels lie up to about 0.1 eV above the valence band.", "Many real oxides, nitrides and halides trap a hole on one or two anions beside a cation's vacancy, and a functional without exact exchange tends to spread it. So such a vacancy's empty levels may lie much deeper in the gap, and nothing here shows that it is a shallow acceptor.", "A learned potential (PET-OMat) gave DFT its first guesses. It also pushed the atoms around this vacancy to look for other minima, and the lowest that it reached in that way led DFT to the form that counts. Such a search can miss a still lower one. 16 further starting structures for DFT, on two of the sites, had a new bond between two of the vacancy's anions, or one anion moved into the empty site. Those gave no clearly lower form. Also relaxed: La1 from a starting structure with an anion in the empty site, 0.52 eV higher (its largest move is O's 2.67 Å and its shortest new contact is O–O at 1.32 Å); La3 from a pushed guess, 0.64 eV higher (its largest move is O's 1.24 Å and its shortest new contact is O–O at 1.33 Å); La3 from a starting structure with an anion in the empty site, 0.79 eV higher (its largest move is O's 3.93 Å, its shortest new contact is O–O at 1.32 Å and its highest filled level lies about 0.5 eV above the valence band); La1 from a starting structure with bonded anions, 0.96 eV higher; La1 from a starting structure with an anion in the empty site, 1.11 eV higher; La1 from its first guess, 1.37 eV higher; La1 from a starting structure with bonded anions, 1.42 eV higher; La3 from a starting structure with an anion in the empty site, 1.51 eV higher; La1 from a starting structure with bonded anions, 1.75 eV higher; La3 from a starting structure with bonded anions, 1.82 eV higher; La3 from a starting structure with bonded anions, 1.85 eV higher; La3 from its first guess, 1.88 eV higher; and 3 more. A further site was relaxed only with that potential, which puts La4 higher, though it can misrank them.", "The remaining notes are on the crystal's structure and ground state.", "The crystal lies 7 meV per atom above another structure of this formula, one from the Materials Project in space group P2_12_12_1."]}, "run_times": {"this_property": ["The learned potential PET-OMat, relaxations of a supercell with a vacancy (107 atoms, 4 defect positions): 5.9 min on 16 vCPUs (AMD EPYC).", "r²SCAN relaxation in a fixed cell, 49 runs (4 k-points): from 51 s (107 atoms, 9 steps) to 5.2 min (107 atoms, spin-polarised, 12 steps) on 16 vCPUs, summing to 1.8 h.", "r²SCAN single point, 56 runs: from 27 s (54 atoms, 32 k-points) to 2.9 min (107 atoms, 16 k-points, spin-polarised) on 16 vCPUs, summing to 60 min.", "r²SCAN single point, 2 runs (107 atoms, 4 k-points, spin-polarised): 2.9 to 3.8 min each on 16 vCPUs (AMD EPYC).", "Together these used 48 vCPU-hours.", "Its runs, timed or not, include those on the perfect crystal, but not any shared ones behind its element's energy."]}}